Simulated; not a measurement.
{"formula": "MnTh3N6", "space_group": "Cmc2_1", "property": "relaxed structure and formation energy", "method": {"name": "r²SCAN", "program": "our DFT code", "known_error": "On magnetic metals in our tests, it missed measured formation enthalpies by 0.08 eV per atom and volumes by 2% on average. Its competing phases and elements may have used any of our builds. Put on one zero, their energies agreed within 0.13 meV per atom in nine of ten, but about one magnetic run in fifty ended in another state."}, "notes": ["The values with spin–orbit coupling rest on a further run, with no atom moved and the spins started along c. All the others leave it out. In our tests on ThN and ThTe, the coupling raised the formation energy by 0.01 eV per atom in our DFT code, but by 0.06 and 0.03 in VASP.", "The hull is built from a list of measured and predicted phases of these elements, in the same method. Most of those were relaxed by a learned potential and then loosely by DFT, which in a few left the potential's cell as it was.", "In our tests the cohesive energies of 22 transition metals missed by 0.4 eV per atom on average, and a compound carries its elements' errors in proportion.", "In our tests the cohesive energies of Th to Cm missed by up to 1 eV per atom.", "A label such as Th1 counts that element's sites, in the structure's order.", "The formation energy is relative to antiferromagnetic δ-Mn (lower in r²SCAN than its usual form), fcc Th and N₂ molecules.", "Our list of phases has no other structure of this formula, so none was compared.", "Thorium has no stable isotope, so this crystal is radioactive.", "r²SCAN can give a metal moments that are too large, or that the real one lacks, and can choose the wrong order."], "caution": "Some of these results are doubtful; see the notes after them.", "values": {"formation_energy_eV_per_atom": -1.421, "energy_above_hull_meV_per_atom": 59, "cohesive_energy_eV_per_atom": 6.4, "band_gap_eV": 0.0, "states_at_fermi_level_per_eV_per_atom": 0.26, "unenhanced_sommerfeld_coefficient_mJ_per_K2_per_mol_of_atoms": 0.62, "density_g_per_cm3": 8.98, "volume_Å3_per_atom": 15.44, "magnetic_order": "ferromagnetic", "kind_of_order_is_decided_in_this_method": true, "net_moment_μB_per_formula_unit": 1.0, "formation_energy_with_spin_orbit_eV_per_atom": -1.422, "band_gap_with_spin_orbit_eV": 0.0, "states_at_fermi_level_with_spin_orbit_per_eV_per_atom": 0.27, "dimensions_of_bonding": 3, "is_polar": true, "nearest_neighbours_Å": {"Mn–N": 1.72, "Th–N": 2.28}, "neighbours": {"Mn": "4 N (1 at 1.72 and 3 at 1.74 Å) and 3 Th (2 at 3.28 and 1 at 3.37 Å) [MnN₄ tetrahedron, angles 102 to 117°]", "Th1": "7 N at 2.37 to 2.70 Å, 1 Mn at 3.37 Å and 8 Th at 3.73 to 3.90 Å", "Th2": "7 N at 2.28 to 2.85 Å, 1 Mn at 3.28 Å and 6 Th at 3.71 to 3.90 Å [2 more Mn at 3.67 to 3.76 Å]", "N1": "1 Mn at 1.72 Å and 4 Th (2 at 2.69 and 2 at 2.85 Å)", "N2 and N3": "1 Mn at 1.74 Å and 3 Th at 2.44 to 2.70 Å", "N4": "4 Th at 2.28 to 2.40 Å"}, "lowest_mixture_of_other_formulas": [{"formula": "MnTh2N4", "space_group": "I4/mmm", "share_of_atoms": 0.7, "formation_energy_eV_per_atom": -1.499, "structure_is_by_analogy": true}, {"formula": "Th3N4", "space_group": "R-3m", "share_of_atoms": 0.233, "formation_energy_eV_per_atom": -1.84, "structure_is_from": "the Materials Project"}, {"formula": "N2", "space_group": "Pa-3", "share_of_atoms": 0.067, "formation_energy_eV_per_atom": -0.016, "structure_is_from": "the Materials Project"}], "energy_above_that_mixture_meV_per_atom": 59}, "structure": {"cell": {"a": 9.292, "b": 11.839, "c": 5.612}, "sites": [["Mn", "4a", 0, 0.1931, 0], ["Th", "4a", 0, 0.3962, 0.4218], ["Th", "8b", 0.1998, 0.107, 0.4457], ["N", "4a", 0, 0.0579, 0.1137], ["N", "4a", 0, 0.2077, 0.6918], ["N", "8b", 0.1454, 0.256, 0.1437], ["N", "8b", 0.1596, 0.4932, 0.688]], "relaxed_in": "r²SCAN", "before_relaxation": {"source": "a guess, made by putting other elements into a known structure and scaling its cell", "space_group": "Cmc2_1", "cell": {"a": 9.354, "b": 11.824, "c": 5.615}, "sites": [["Mn", "4a", 0, 0.1963, 0], ["Th", "4a", 0, 0.395, 0.422], ["Th", "8b", 0.1969, 0.1083, 0.449], ["N", "4a", 0, 0.0532, 0.1292], ["N", "4a", 0, 0.2099, 0.6626], ["N", "8b", 0.1513, 0.2631, 0.1628], ["N", "8b", 0.1582, 0.4884, 0.6898]]}}, "notes_on_the_results": {"notes": ["DFT reaches this structure both by itself and after a learned potential has taken the relaxation's first steps. No distortion of lower symmetry was looked for, except any that an order of spins or orbitals brings, so the crystal may be unstable against one.", "The states at the Fermi level are averaged over about 0.1 eV. Its bands overlap so little that this average may be what gives it most of them, so they and the Sommerfeld coefficient are only rough.", "Through its 4 N, Mn shares edges with 3 Th, and corners with 7 Th. Through its 7 N, Th1 shares edges with 1 Mn and 8 Th, and corners with 1 Mn and 2 Th. Through its 7 N, Th2 shares a face with 1 Th, edges with 1 Mn and 5 Th, and corners with 3 Mn and 5 Th.", "It has no gap, as the valence and conduction bands overlap, by at least 0.14 eV.", "With spin–orbit coupling it has no gap, as the valence and conduction bands, of both spins together, overlap by at least 0.11 eV. Without it there is none, as they overlap by at least 0.14 eV. The two overlaps come from different k-points, so a change in them needn't all be the coupling's."]}, "run_times": {"relaxation_and_ground_state": ["The learned potential PET-OMat, first guess at the structure, which DFT may not use (20 atoms): 8 s on 4 vCPUs (Intel Xeon).", "Our DFT code, r²SCAN single point, 2 runs (20 atoms, spin-polarised): 40 s (32 k-points) and 51 s (36 k-points) on 4 vCPUs (Intel Xeon).", "Our DFT code, r²SCAN single point, 22 runs: from 15 s (20 atoms, 180 k-points, light settings) to 8.3 min (80 atoms, 64 k-points, spin-polarised, light settings) on 16 vCPUs (Intel Xeon), summing to 33 min.", "Our DFT code, r²SCAN single point (80 atoms, 128 k-points, spin-polarised): 13 min on 32 vCPUs (Intel Xeon).", "Our DFT code, r²SCAN relaxation, 7 runs (spin-polarised): from 38 s (20 atoms, 54 k-points, 8 steps) to 63 min (80 atoms, 32 k-points, 21 steps) on 16 vCPUs (Intel Xeon), summing to 70 min.", "Our DFT code, r²SCAN single point with band energies, 4 runs (20 atoms, 512 k-points, spin-polarised): from 89 s (bands at 25 k-points) to 3.1 min (bands at 150 k-points) on 16 vCPUs (Intel Xeon), summing to 8.2 min.", "Our DFT code, r²SCAN single point with density of states (20 atoms, 75 k-points, 600-point k-mesh for the density of states, spin-polarised): 58 s on 16 vCPUs (Intel Xeon).", "Our DFT code, r²SCAN+SOC single point with density of states (20 atoms, 75 k-points, 600-point k-mesh for the density of states): 3.3 min on 16 vCPUs (Intel Xeon).", "Our DFT code, r²SCAN+SOC single point with band energies (20 atoms, 75 k-points, bands at 21 k-points): 68 s on 16 vCPUs (Intel Xeon).", "Together these used 38 vCPU-hours."]}}